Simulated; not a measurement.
{"formula": "HfTi5In4", "space_group": "P4/mmm", "property": "Bader charges", "method": {"name": "r²SCAN, with Bader's analysis of the density", "program": "our DFT code", "known_error": "In our tests on over 100 crystals, our DFT code's and VASP's mean charges of an element differed by 0.01 e in the median, and by about 0.3 e at most, in perchlorates, where our DFT code's match a calculation with all the electrons."}, "notes": ["Sites are numbered by element in the order of the structure's list, and are given only where an element's atoms differ by 0.05 e or more.", "A Bader charge is not an oxidation state: in a salt it's usually smaller, and in an alloy it also counts how the atoms share the space.", "Our own script averages the atoms' charges, and gives any maximum of the density on a bond between two like atoms of a non-metal or metalloid to those atoms.", "Electrons between the atoms, as in an electride, count as an atom's unless the density has a maximum there.", "The values leave out spin–orbit coupling.", "The remaining notes are on the crystal's structure and ground state.", "r²SCAN can give a metal moments that are too large, or that the real one lacks, and can choose the wrong order."], "caution": "The crystal's structure or ground state is in some doubt; see the notes after the results.", "structure": {"cell": {"a": 2.997, "c": 21.639}, "sites": [["Hf", "1a", 0, 0, 0], ["Ti", "1d", 0.5, 0.5, 0.5], ["Ti", "2h", 0.5, 0.5, 0.0992], ["Ti", "2h", 0.5, 0.5, 0.3018], ["In", "2g", 0, 0, 0.2018], ["In", "2g", 0, 0, 0.4016]], "relaxed_in": "r²SCAN", "starting_structure": "a calculated one from the Alexandria database"}, "values": {"mean_charges_e": {"Hf": 0.11, "Ti": 0.69, "In": -0.89}, "charges_of_unlike_sites_e": {"Ti1": 0.84, "Ti2": 0.38, "Ti3": 0.92}, "mean_basin_volumes_Å3": {"Hf": 20.6, "Ti": 14.9, "In": 24.8}}, "ground_state": {"method": "r²SCAN", "program": "our DFT code", "energy_above_hull_meV_per_atom": 35, "magnetic_order": "antiferromagnetic", "kind_of_order_is_decided_in_this_method": false}, "notes_on_the_results": {"notes": ["The remaining notes are on the crystal's structure and ground state.", "The magnetic order is undecided, since the lowest states are too close to rank with confidence."]}, "run_times": {"this_property": ["Our DFT code, r²SCAN single point with Bader charges (20 atoms, 288 k-points, spin-polarised): 2.6 min on 16 vCPUs (AMD EPYC)."]}}